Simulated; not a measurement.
{"material": "amorphous Ti₁O₁.₂₂N₀.₅₂ on Ge", "family": "amorphous insulators on silicon, germanium and other cubic channels", "design": {"channel": "Ge", "host": "Ti", "guest": null, "share": 0.5, "nitrogen": 0.3}, "what": "one periodic stack of amorphous Ti₁O₁.₂₂N₀.₅₂ and Ge(001), with two interfaces", "formula": "Ti49Ge88N30O69", "method": "A stack is periodic, with two abrupt interfaces on Ge(001), and has no native oxide, interlayer, hydrogen or fixed charge. The insulator has just enough extra anions to take the electrons of the faces' cut bonds. The insulator was melted and quenched between the faces by the learned potential PET-MAD, with every mass set to 25 u, under restraints that keep the channel whole, its back bonds free of anions, the anions apart and the film unpolarised. Then r²SCAN relaxed it for up to about eight steps at one k-point, with the channel's inner planes held, and lined up the two sides by the potentials at their atoms. The insulator's edges are medians over 6 cells of the glass alone, which PET-MAD quenched and r²SCAN relaxed. They are from PBE0 with 1/ε∞ of exact exchange, in one snapshot of PET-MAD's zero-point and 300 K vibrations. The channel's edges are HSE06's at r²SCAN's lattice, with the valence edge raised as spin–orbit coupling raises r²SCAN's. The code is our DFT code, but for the channel's lattice and spin–orbit shift and the glass's ε∞, which are VASP's.", "check_against_measurements": {"summary": "This method failed its check, against internal photoemission from one group on 12 channels and photoemission from seven groups on silicon. Between channels, a change in the insulator's conduction edge over the channel's valence edge was 0.68 eV off (root mean square), where 0.5 was allowed and predicting no change gives 0.70. A change of insulator was 0.69 eV off for electrons, against 0.64, and 0.87 for holes, against 0.92. Without silica, both were about twice as far off as predicting no change. Against internal photoemission, the conduction edges of insulators other than silica lay 0.5 eV too low on silicon, on average, and 0.5 eV too high on germanium. Barriers for holes were 0.7 eV too high on average, and Al₂O₃'s and HfO₂'s on silicon 0.9 to 2.3 eV too high. Nine of the alloy channels weren't compared, SiGe among them. The channel's gap, which the barrier for electrons subtracts, is unchecked, as are the density, the permittivity and the bonds.", "properties": {}}, "caveats": ["The potential feels no long-range field, and it sets where the ions near the interface end up, and so the interface's dipole. Melting eight pairs again in r²SCAN moved their mean barriers by up to 0.7 eV, and the standard errors leave that out.", "A stack has a gap if r²SCAN gives it over 0.3 eV at its one k-point. The others are averaged in, and the mean is unsound if they are the majority.", "By our own rule, a cell is partly crystallised if its cations' strongest Bragg peak is over half a perfect crystal's. Glassy ones have 0.15 to 0.4 of it, and some lie between.", "The hybrid's gaps of these glasses can miss those of real films by about 2 eV either way. Silica's is 9.9 eV against a measured 8.9 (Afanas'ev and Stesmans, 2000)."], "this_stack": {"electron_barrier_ev": 0.542, "hole_barrier_ev": 1.927, "r2scan_gap_at_one_k_point_ev": 0.549}, "mean_of_all_stacks": {"electron_barrier_ev": 0.799, "hole_barrier_ev": 1.669, "percent_with_a_gap": 90.0}, "partly_crystallised": false, "strongest_bragg_peak_of_the_cations": 0.196, "mean_atom_of_the_channel_faces": {"bonds_to_insulator_anions": 1.938, "bonds_to_insulator_cations": 0.312, "bonds_along_the_face": 0.0, "share_with_under_four_bonds": 0.062}, "largest_force_left_ev_angstrom": 0.092, "quench_ps": 13.8, "structure_from_learned_potential": {"lattice_angstrom": [[11.361, 0.0, 0.0], [0.0, 11.361, 0.0], [0.0, 0.0, 31.376]], "sites_fractional": [["Ge", 0.9877, 0.9948, 0.4663], ["Ge", 0.2671, 0.2865, 0.455], ["Ge", 0.962, 0.4873, 0.4562], ["Ge", 0.2504, 0.7761, 0.4539], ["Ge", 0.4629, 0.9858, 0.4503], ["Ge", 0.7739, 0.2687, 0.4541], ["Ge", 0.4774, 0.4979, 0.4528], ["Ge", 0.7732, 0.7781, 0.4482], ["Ge", 0.1168, 0.3859, 0.4105], ["Ge", 0.3641, 0.1362, 0.4073], ["Ge", 0.112, 0.8888, 0.409], ["Ge", 0.3636, 0.6326, 0.408], ["Ge", 0.6238, 0.3789, 0.4109], ["Ge", 0.8821, 0.1232, 0.4098], ["Ge", 0.6203, 0.8831, 0.4077], ["Ge", 0.873, 0.6276, 0.405], ["Ge", 0.0017, 0.251, 0.364], ["Ge", 0.2459, 0.0014, 0.3629], ["Ge", 0.0035, 0.7515, 0.3625], ["Ge", 0.246, 0.5022, 0.3632], ["Ge", 0.5027, 0.2524, 0.3639], ["Ge", 0.7503, 0.0058, 0.3634], ["Ge", 0.4989, 0.75, 0.3635], ["Ge", 0.7458, 0.4995, 0.3627], ["Ge", 0.125, 0.125, 0.3168], ["Ge", 0.375, 0.375, 0.3168], ["Ge", 0.125, 0.625, 0.3168], ["Ge", 0.375, 0.875, 0.3168], ["Ge", 0.625, 0.125, 0.3168], ["Ge", 0.875, 0.375, 0.3168], ["Ge", 0.625, 0.625, 0.3168], ["Ge", 0.875, 0.875, 0.3168], ["Ge", 0.0, 0.0, 0.2716], ["Ge", 0.25, 0.25, 0.2716], ["Ge", 0.0, 0.5, 0.2716], ["Ge", 0.25, 0.75, 0.2716], ["Ge", 0.5, 0.0, 0.2716], ["Ge", 0.75, 0.25, 0.2716], ["Ge", 0.5, 0.5, 0.2716], ["Ge", 0.75, 0.75, 0.2716], ["Ge", 0.125, 0.375, 0.2263], ["Ge", 0.375, 0.125, 0.2263], ["Ge", 0.125, 0.875, 0.2263], ["Ge", 0.375, 0.625, 0.2263], ["Ge", 0.625, 0.375, 0.2263], ["Ge", 0.875, 0.125, 0.2263], ["Ge", 0.625, 0.875, 0.2263], ["Ge", 0.875, 0.625, 0.2263], ["Ge", 0.0, 0.25, 0.181], ["Ge", 0.25, 0.0, 0.181], ["Ge", 0.0, 0.75, 0.181], ["Ge", 0.25, 0.5, 0.181], ["Ge", 0.5, 0.25, 0.181], ["Ge", 0.75, 0.0, 0.181], ["Ge", 0.5, 0.75, 0.181], ["Ge", 0.75, 0.5, 0.181], ["Ge", 0.125, 0.125, 0.1358], ["Ge", 0.375, 0.375, 0.1358], ["Ge", 0.125, 0.625, 0.1358], ["Ge", 0.375, 0.875, 0.1358], ["Ge", 0.625, 0.125, 0.1358], ["Ge", 0.875, 0.375, 0.1358], ["Ge", 0.625, 0.625, 0.1358], ["Ge", 0.875, 0.875, 0.1358], ["Ge", 0.0031, 0.9992, 0.0919], ["Ge", 0.2538, 0.2466, 0.0894], ["Ge", 0.0016, 0.4981, 0.0872], ["Ge", 0.2531, 0.7454, 0.0902], ["Ge", 0.4994, 0.0035, 0.0889], ["Ge", 0.7447, 0.2538, 0.0891], ["Ge", 0.4978, 0.5042, 0.0878], ["Ge", 0.7563, 0.7388, 0.0898], ["Ge", 0.1307, 0.3678, 0.0429], ["Ge", 0.3749, 0.1282, 0.0405], ["Ge", 0.1365, 0.8807, 0.0484], ["Ge", 0.3642, 0.6187, 0.0399], ["Ge", 0.6259, 0.3852, 0.0411], ["Ge", 0.8714, 0.1189, 0.0491], ["Ge", 0.6246, 0.8645, 0.0496], ["Ge", 0.8741, 0.6154, 0.0385], ["Ge", 0.9945, 0.2398, 0.0036], ["Ge", 0.2732, 0.9762, 0.995], ["Ge", 0.005, 0.764, 0.006], ["Ge", 0.255, 0.474, 0.9891], ["Ge", 0.4884, 0.2728, 0.9967], ["Ge", 0.7679, 0.9698, 0.0061], ["Ge", 0.4843, 0.7675, 0.0025], ["Ge", 0.774, 0.4619, 0.9863], ["N", 0.1929, 0.589, 0.5774], ["Ti", 0.1048, 0.4484, 0.8728], ["Ti", 0.2297, 0.8656, 0.8002], ["O", 0.5632, 0.695, 0.9601], ["Ti", 0.6383, 0.642, 0.5365], ["Ti", 0.5075, 0.6803, 0.9067], ["Ti", 0.9235, 0.9092, 0.7622], ["N", 0.9142, 0.3723, 0.662], ["N", 0.7609, 0.449, 0.9267], ["N", 0.8496, 0.2009, 0.8126], ["N", 0.8823, 0.343, 0.9842], ["N", 0.0182, 0.1837, 0.9491], ["Ti", 0.669, 0.1985, 0.5518], ["O", 0.6303, 0.2265, 0.7637], ["O", 0.0178, 0.5856, 0.7461], ["O", 0.9989, 0.7867, 0.5647], ["Ti", 0.3513, 0.5719, 0.6009], ["Ti", 0.3302, 0.5645, 0.8027], ["Ti", 0.5265, 0.2682, 0.8055], ["O", 0.8332, 0.9319, 0.6124], ["O", 0.8683, 0.7599, 0.7493], ["Ti", 0.9869, 0.8426, 0.8488], ["Ti", 0.1666, 0.6719, 0.9174], ["Ti", 0.5691, 0.2462, 0.6987], ["O", 0.16, 0.7221, 0.6984], ["N", 0.3416, 0.7181, 0.9135], ["Ti", 0.1851, 0.5495, 0.7005], ["Ti", 0.4438, 0.4908, 0.6916], ["Ti", 0.8806, 0.2908, 0.9262], ["Ti", 0.1066, 0.4749, 0.608], ["O", 0.3184, 0.5256, 0.7412], ["N", 0.011, 0.8858, 0.7103], ["O", 0.2722, 0.1758, 0.7581], ["O", 0.2651, 0.9288, 0.7453], ["O", 0.4017, 0.3658, 0.7907], ["O", 0.0426, 0.5438, 0.667], ["Ti", 0.8158, 0.0803, 0.8486], ["O", 0.8314, 0.0351, 0.7437], ["O", 0.172, 0.7188, 0.4981], ["O", 0.9565, 0.2392, 0.7253], ["O", 0.5069, 0.849, 0.5617], ["N", 0.2161, 0.4895, 0.9314], ["Ti", 0.6124, 0.6943, 0.8146], ["Ti", 0.8611, 0.596, 0.7806], ["N", 0.2212, 0.9929, 0.9391], ["O", 0.4573, 0.4444, 0.6306], ["O", 0.7191, 0.7119, 0.4935], ["N", 0.3776, 0.3177, 0.6961], ["N", 0.7828, 0.2942, 0.5807], ["Ti", 0.8102, 0.1874, 0.7482], ["O", 0.3756, 0.7172, 0.6223], ["O", 0.9154, 0.7205, 0.6498], ["O", 0.4934, 0.0497, 0.5022], ["Ti", 0.2238, 0.0512, 0.6213], ["Ti", 0.3213, 0.0732, 0.7166], ["Ti", 0.3383, 0.1263, 0.8679], ["O", 0.6561, 0.0475, 0.5707], ["O", 0.3403, 0.1707, 0.6191], ["O", 0.3213, 0.9587, 0.5814], ["O", 0.7222, 0.5068, 0.5495], ["O", 0.1745, 0.1329, 0.8679], ["O", 0.9537, 0.9948, 0.8904], ["O", 0.7826, 0.1774, 0.9021], ["O", 0.7389, 0.2152, 0.6939], ["Ti", 0.6659, 0.5558, 0.7156], ["Ti", 0.2909, 0.3321, 0.7453], ["Ti", 0.3577, 0.4265, 0.9055], ["N", 0.1048, 0.7072, 0.9665], ["Ti", 0.086, 0.2415, 0.686], ["N", 0.8164, 0.4822, 0.8418], ["O", 0.4486, 0.1268, 0.8227], ["N", 0.5804, 0.4179, 0.7142], ["O", 0.2558, 0.7049, 0.7991], ["Ti", 0.076, 0.6583, 0.5402], ["O", 0.0451, 0.3564, 0.5614], ["O", 0.3809, 0.3766, 0.9704], ["O", 0.3296, 0.9392, 0.8424], ["O", 0.3748, 0.3894, 0.4722], ["O", 0.1168, 0.7948, 0.8778], ["O", 0.2712, 0.4909, 0.8533], ["N", 0.6645, 0.6419, 0.8694], ["Ti", 0.9791, 0.7135, 0.7061], ["N", 0.3593, 0.8779, 0.4767], ["O", 0.151, 0.3111, 0.6367], ["O", 0.5117, 0.5664, 0.5732], ["N", 0.1764, 0.0992, 0.6821], ["O", 0.5728, 0.8949, 0.6391], ["O", 0.5275, 0.5861, 0.4932], ["O", 0.4748, 0.1104, 0.7077], ["Ti", 0.8581, 0.6251, 0.8737], ["O", 0.863, 0.7731, 0.9034], ["Ti", 0.9104, 0.3601, 0.822], ["O", 0.0264, 0.5765, 0.8894], ["O", 0.5356, 0.6273, 0.6946], ["N", 0.5726, 0.2069, 0.9557], ["Ti", 0.9639, 0.4295, 0.7172], ["O", 0.2814, 0.3776, 0.5786], ["O", 0.6028, 0.3394, 0.8478], ["O", 0.1131, 0.9099, 0.6325], ["N", 0.8683, 0.3737, 0.4815], ["O", 0.8528, 0.9393, 0.8211], ["O", 0.7068, 0.1901, 0.4956], ["N", 0.9808, 0.5524, 0.5083], ["Ti", 0.5158, 0.9568, 0.843], ["Ti", 0.0951, 0.0754, 0.9139], ["Ti", 0.6653, 0.4692, 0.8783], ["Ti", 0.3576, 0.8834, 0.9168], ["O", 0.834, 0.5688, 0.704], ["Ti", 0.1631, 0.8853, 0.691], ["N", 0.0676, 0.8927, 0.799], ["O", 0.5967, 0.2772, 0.641], ["O", 0.8762, 0.881, 0.4674], ["O", 0.982, 0.3383, 0.8829], ["O", 0.0644, 0.4251, 0.8177], ["Ti", 0.4102, 0.9383, 0.5317], ["N", 0.7132, 0.9832, 0.9502], ["O", 0.4979, 0.507, 0.9019], ["O", 0.5487, 0.3118, 0.5563], ["Ti", 0.6264, 0.1028, 0.9198], ["O", 0.5141, 0.8427, 0.8868], ["N", 0.2713, 0.5148, 0.654], ["O", 0.2097, 0.2321, 0.5036], ["N", 0.1361, 0.3791, 0.7195], ["O", 0.3559, 0.2774, 0.8862], ["O", 0.7007, 0.7478, 0.5764], ["O", 0.3275, 0.9397, 0.6638], ["N", 0.9117, 0.6972, 0.8261], ["Ti", 0.9638, 0.8467, 0.6152], ["Ti", 0.3267, 0.3214, 0.6352], ["Ti", 0.5972, 0.4291, 0.5897], ["O", 0.5703, 0.8546, 0.8049], ["O", 0.1311, 0.1183, 0.5816], ["Ti", 0.4239, 0.8672, 0.6216], ["O", 0.4702, 0.6168, 0.8168], ["O", 0.7204, 0.4746, 0.636], ["N", 0.6928, 0.6129, 0.7729], ["Ti", 0.7678, 0.3074, 0.6402], ["N", 0.9037, 0.8822, 0.9863], ["O", 0.8659, 0.4171, 0.7659], ["O", 0.4517, 0.0485, 0.901], ["Ti", 0.8758, 0.5402, 0.6409], ["Ti", 0.1733, 0.2635, 0.5589], ["N", 0.9554, 0.5406, 0.5893], ["Ti", 0.8877, 0.4371, 0.5432], ["O", 0.6532, 0.0467, 0.8555], ["Ti", 0.6778, 0.8995, 0.5946], ["Ti", 0.8549, 0.9096, 0.9313], ["N", 0.3998, 0.8845, 0.9766]]}, "structure_after_r2scan": {"lattice_angstrom": [[11.361, 0.0, 0.0], [0.0, 11.361, 0.0], [0.0, 0.0, 31.376]], "sites_fractional": [["Ge", 0.9826, 0.9882, 0.4717], ["Ge", 0.2742, 0.2821, 0.4565], ["Ge", 0.9681, 0.4834, 0.4551], ["Ge", 0.2575, 0.7766, 0.4534], ["Ge", 0.4681, 0.9861, 0.4509], ["Ge", 0.782, 0.2637, 0.4546], ["Ge", 0.4811, 0.4954, 0.4529], ["Ge", 0.7758, 0.7681, 0.4497], ["Ge", 0.1223, 0.3811, 0.4116], ["Ge", 0.3682, 0.1341, 0.4077], ["Ge", 0.1114, 0.8919, 0.4092], ["Ge", 0.3675, 0.6308, 0.4067], ["Ge", 0.6281, 0.3751, 0.4103], ["Ge", 0.8895, 0.1161, 0.4086], ["Ge", 0.6243, 0.8793, 0.41], ["Ge", 0.8778, 0.6253, 0.4049], ["Ge", 0.0028, 0.2507, 0.364], ["Ge", 0.2467, 0.0014, 0.3631], ["Ge", 0.0057, 0.7529, 0.3626], ["Ge", 0.2464, 0.5007, 0.3632], ["Ge", 0.5035, 0.2519, 0.3636], ["Ge", 0.7511, 0.0038, 0.3639], ["Ge", 0.5011, 0.752, 0.3636], ["Ge", 0.7479, 0.4996, 0.3627], ["Ge", 0.125, 0.125, 0.3168], ["Ge", 0.375, 0.375, 0.3168], ["Ge", 0.125, 0.625, 0.3168], ["Ge", 0.375, 0.875, 0.3168], ["Ge", 0.625, 0.125, 0.3168], ["Ge", 0.875, 0.375, 0.3168], ["Ge", 0.625, 0.625, 0.3168], ["Ge", 0.875, 0.875, 0.3168], ["Ge", 0.0, 0.0, 0.2716], ["Ge", 0.25, 0.25, 0.2716], ["Ge", 0.0, 0.5, 0.2716], ["Ge", 0.25, 0.75, 0.2716], ["Ge", 0.5, 0.0, 0.2716], ["Ge", 0.75, 0.25, 0.2716], ["Ge", 0.5, 0.5, 0.2716], ["Ge", 0.75, 0.75, 0.2716], ["Ge", 0.125, 0.375, 0.2263], ["Ge", 0.375, 0.125, 0.2263], ["Ge", 0.125, 0.875, 0.2263], ["Ge", 0.375, 0.625, 0.2263], ["Ge", 0.625, 0.375, 0.2263], ["Ge", 0.875, 0.125, 0.2263], ["Ge", 0.625, 0.875, 0.2263], ["Ge", 0.875, 0.625, 0.2263], ["Ge", 0.0, 0.25, 0.181], ["Ge", 0.25, 0.0, 0.181], ["Ge", 0.0, 0.75, 0.181], ["Ge", 0.25, 0.5, 0.181], ["Ge", 0.5, 0.25, 0.181], ["Ge", 0.75, 0.0, 0.181], ["Ge", 0.5, 0.75, 0.181], ["Ge", 0.75, 0.5, 0.181], ["Ge", 0.125, 0.125, 0.1358], ["Ge", 0.375, 0.375, 0.1358], ["Ge", 0.125, 0.625, 0.1358], ["Ge", 0.375, 0.875, 0.1358], ["Ge", 0.625, 0.125, 0.1358], ["Ge", 0.875, 0.375, 0.1358], ["Ge", 0.625, 0.625, 0.1358], ["Ge", 0.875, 0.875, 0.1358], ["Ge", 0.0032, 0.9984, 0.0926], ["Ge", 0.2545, 0.2459, 0.09], ["Ge", 0.0011, 0.4975, 0.0877], ["Ge", 0.2534, 0.7443, 0.0906], ["Ge", 0.4997, 0.003, 0.0896], ["Ge", 0.7459, 0.2526, 0.0897], ["Ge", 0.4982, 0.5029, 0.0883], ["Ge", 0.7563, 0.7381, 0.0904], ["Ge", 0.1295, 0.3656, 0.0438], ["Ge", 0.3753, 0.1269, 0.041], ["Ge", 0.1341, 0.8781, 0.049], ["Ge", 0.364, 0.6162, 0.0401], ["Ge", 0.6246, 0.3815, 0.042], ["Ge", 0.8711, 0.1163, 0.0495], ["Ge", 0.6252, 0.8645, 0.0503], ["Ge", 0.8738, 0.6149, 0.0387], ["Ge", 0.9934, 0.2379, 0.0053], ["Ge", 0.2727, 0.974, 0.9976], ["Ge", 0.0043, 0.7618, 0.0067], ["Ge", 0.2555, 0.4687, 0.9903], ["Ge", 0.4893, 0.2695, 0.9974], ["Ge", 0.7688, 0.9668, 0.007], ["Ge", 0.4855, 0.7644, 0.0047], ["Ge", 0.773, 0.458, 0.9887], ["N", 0.1983, 0.586, 0.5773], ["Ti", 0.1045, 0.4433, 0.8753], ["Ti", 0.2334, 0.8602, 0.7993], ["O", 0.5631, 0.693, 0.9619], ["Ti", 0.648, 0.6214, 0.5362], ["Ti", 0.5068, 0.6774, 0.9087], ["Ti", 0.9281, 0.9007, 0.7631], ["N", 0.9212, 0.3599, 0.6646], ["N", 0.7571, 0.4417, 0.929], ["N", 0.8498, 0.1951, 0.8135], ["N", 0.8812, 0.3403, 0.9862], ["N", 0.0168, 0.1805, 0.9508], ["Ti", 0.676, 0.1832, 0.5514], ["O", 0.6288, 0.2187, 0.7646], ["O", 0.0221, 0.5786, 0.7469], ["O", 0.003, 0.7769, 0.5637], ["Ti", 0.3604, 0.5589, 0.5992], ["Ti", 0.3289, 0.5557, 0.803], ["Ti", 0.5268, 0.2625, 0.8066], ["O", 0.8329, 0.9154, 0.6123], ["O", 0.8713, 0.7525, 0.7497], ["Ti", 0.989, 0.8381, 0.8506], ["Ti", 0.167, 0.6679, 0.9189], ["Ti", 0.5721, 0.2367, 0.7003], ["O", 0.1653, 0.712, 0.6968], ["N", 0.3421, 0.7135, 0.9155], ["Ti", 0.189, 0.5408, 0.7001], ["Ti", 0.4472, 0.4848, 0.6919], ["Ti", 0.8764, 0.2872, 0.9284], ["Ti", 0.1172, 0.4696, 0.6081], ["O", 0.3209, 0.5169, 0.7411], ["N", 0.0198, 0.8755, 0.7129], ["O", 0.2774, 0.1652, 0.7582], ["O", 0.2656, 0.9209, 0.7437], ["O", 0.4, 0.3583, 0.7915], ["O", 0.047, 0.5342, 0.6676], ["Ti", 0.8157, 0.0743, 0.8498], ["O", 0.8332, 0.0252, 0.7451], ["O", 0.1803, 0.7174, 0.4973], ["O", 0.9604, 0.23, 0.7279], ["O", 0.5081, 0.852, 0.5624], ["N", 0.2143, 0.4821, 0.9329], ["Ti", 0.6114, 0.6845, 0.8148], ["Ti", 0.8631, 0.5912, 0.7809], ["N", 0.2197, 0.9887, 0.9415], ["O", 0.4624, 0.4357, 0.6317], ["O", 0.7385, 0.688, 0.4945], ["N", 0.3823, 0.3077, 0.6963], ["N", 0.7833, 0.2742, 0.584], ["Ti", 0.8139, 0.1772, 0.7496], ["O", 0.384, 0.7067, 0.6199], ["O", 0.9209, 0.7106, 0.6507], ["O", 0.4928, 0.0522, 0.5035], ["Ti", 0.2181, 0.0425, 0.6199], ["Ti", 0.3232, 0.0663, 0.7152], ["Ti", 0.3383, 0.1224, 0.8695], ["O", 0.6612, 0.0337, 0.5707], ["O", 0.3319, 0.1692, 0.6136], ["O", 0.3171, 0.9503, 0.5808], ["O", 0.7325, 0.4882, 0.5501], ["O", 0.1748, 0.1308, 0.8706], ["O", 0.9554, 0.9881, 0.8926], ["O", 0.7843, 0.1698, 0.9033], ["O", 0.7407, 0.2047, 0.6956], ["Ti", 0.6696, 0.5487, 0.7153], ["Ti", 0.2944, 0.3211, 0.7452], ["Ti", 0.3587, 0.4231, 0.9063], ["N", 0.1049, 0.703, 0.9677], ["Ti", 0.0845, 0.2363, 0.6858], ["N", 0.8143, 0.477, 0.8436], ["O", 0.4519, 0.1222, 0.8247], ["N", 0.5831, 0.4112, 0.7154], ["O", 0.2577, 0.6981, 0.7992], ["Ti", 0.0871, 0.6552, 0.5389], ["O", 0.0557, 0.3494, 0.5596], ["O", 0.3826, 0.3748, 0.9715], ["O", 0.3309, 0.9356, 0.8406], ["O", 0.3787, 0.3891, 0.4727], ["O", 0.1164, 0.7914, 0.8807], ["O", 0.2715, 0.486, 0.8548], ["N", 0.6625, 0.6367, 0.8697], ["Ti", 0.9825, 0.7048, 0.707], ["N", 0.3651, 0.8771, 0.4767], ["O", 0.1544, 0.3097, 0.6365], ["O", 0.5187, 0.5471, 0.5724], ["N", 0.1808, 0.0998, 0.6802], ["O", 0.5724, 0.8835, 0.6395], ["O", 0.5309, 0.5865, 0.4925], ["O", 0.4778, 0.1006, 0.7063], ["Ti", 0.8577, 0.6197, 0.874], ["O", 0.8603, 0.7673, 0.9036], ["Ti", 0.9103, 0.3544, 0.8244], ["O", 0.0269, 0.5721, 0.8906], ["O", 0.5389, 0.6193, 0.6944], ["N", 0.5726, 0.2021, 0.9562], ["Ti", 0.9676, 0.4209, 0.7199], ["O", 0.286, 0.3814, 0.5802], ["O", 0.603, 0.3326, 0.8493], ["O", 0.1105, 0.9041, 0.633], ["N", 0.8758, 0.3695, 0.4803], ["O", 0.8581, 0.9341, 0.8228], ["O", 0.719, 0.1794, 0.4955], ["N", 0.9928, 0.5458, 0.508], ["Ti", 0.5132, 0.9494, 0.8439], ["Ti", 0.0944, 0.0715, 0.9162], ["Ti", 0.6636, 0.4634, 0.8799], ["Ti", 0.3567, 0.8804, 0.9204], ["O", 0.8393, 0.5598, 0.7053], ["Ti", 0.1704, 0.8718, 0.6907], ["N", 0.0723, 0.8875, 0.8013], ["O", 0.6006, 0.2719, 0.6427], ["O", 0.8731, 0.8757, 0.4696], ["O", 0.9785, 0.3352, 0.8855], ["O", 0.0649, 0.4163, 0.82], ["Ti", 0.4102, 0.9395, 0.5319], ["N", 0.7102, 0.9782, 0.9513], ["O", 0.4989, 0.5037, 0.9031], ["O", 0.5554, 0.2948, 0.5578], ["Ti", 0.6262, 0.0974, 0.9207], ["O", 0.5116, 0.8386, 0.8889], ["N", 0.2758, 0.5086, 0.6537], ["O", 0.225, 0.225, 0.5062], ["N", 0.1391, 0.37, 0.72], ["O", 0.3608, 0.2729, 0.8879], ["O", 0.6941, 0.7328, 0.5762], ["O", 0.3261, 0.9329, 0.6629], ["N", 0.9143, 0.6905, 0.8268], ["Ti", 0.9655, 0.8347, 0.6147], ["Ti", 0.3294, 0.3142, 0.636], ["Ti", 0.6045, 0.4099, 0.5917], ["O", 0.5683, 0.8447, 0.8069], ["O", 0.1242, 0.1128, 0.582], ["Ti", 0.4242, 0.8587, 0.6205], ["O", 0.4708, 0.6036, 0.8161], ["O", 0.728, 0.4629, 0.6372], ["N", 0.6958, 0.6053, 0.7728], ["Ti", 0.7725, 0.2955, 0.6426], ["N", 0.9026, 0.8795, 0.9864], ["O", 0.8707, 0.4126, 0.7683], ["O", 0.4483, 0.0411, 0.9024], ["Ti", 0.8836, 0.5277, 0.6424], ["Ti", 0.1837, 0.256, 0.5612], ["N", 0.9599, 0.5284, 0.5906], ["Ti", 0.9041, 0.4353, 0.5424], ["O", 0.6536, 0.037, 0.8571], ["Ti", 0.6759, 0.8854, 0.5946], ["Ti", 0.851, 0.904, 0.9318], ["N", 0.3985, 0.8808, 0.9791]]}, "definitions": "The barrier for holes is the channel's valence edge less the insulator's, and that for electrons is the insulator's conduction edge less the channel's. By our own rule, the glass's valence edge passes over one filled level for every 20 anions, which in oxides usually puts it 0.2 to 0.7 eV under the highest, and with nitrogen can put it further. Its conduction edge passes over up to as many empty levels that are spread over fewer than ten atoms.", "run_times": ["r²SCAN and HSE06 on the channel's crystal in our DFT code (8 atoms): 44 s on 16 vCPUs (Intel Xeon).", "melt, quench and vibrations of the glass with PET-MAD, 6 runs (107 atoms): 1,959 to 2,448 s each on 4 vCPUs (AMD EPYC).", "r²SCAN relaxation of the glass in our DFT code, 6 runs (107 atoms): 174 to 356 s each on 16 vCPUs (AMD EPYC).", "levels of the glass in our DFT code, once with HSE06 and twice with dielectric-dependent PBE0, 6 runs (107 atoms): 289 to 565 s each on 16 vCPUs (AMD EPYC).", "melt and quench of the insulator on the channel with PET-MAD, 10 runs (236 atoms): 527 to 1,369 s each on 16 vCPUs (AMD EPYC, Intel Xeon).", "r²SCAN relaxation of the stack in our DFT code, 10 runs (236 atoms): 321 to 758 s each on 16 vCPUs (AMD EPYC, Intel Xeon)."]}